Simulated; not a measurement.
{"formula": "Ba4AuN", "space_group": "Cmcm", "property": "optical response and colour of a metal", "method": {"name": "r²SCAN", "program": "dft", "known_error": "In our tests on 21 metals, its reflectance near 633 nm missed the measured one by 4 percentage points in the median, but by 19 to 28 in copper, TiN and AuAl₂, and in an earlier test by 38 in VN."}, "notes": ["The spectrum is that of independent particles, without local fields or spin–orbit coupling. The free electrons' damping isn't calculated, but taken as 0.1 eV. The transitions between bands are smeared by 0.1 eV, and their lifetimes, which would smooth peaks and dips, are left out.", "A reflectance is a flat surface's at normal incidence, and the colour is that of its mirror reflection in daylight. They and ε are means over polarisations. The film is free-standing and has that mean ε, and the sunlight is AM1.5G. The sphere is far smaller than the wavelength, and a value for a range is a mean over photon energy. The dip is the lowest clear local minimum from 390 to 750 nm, and its place is only rough.", "The lowest plasmon is taken as the first energy at which ε₁ rises through zero with an ε₂ under 2, or under 5 if that zero is sharp. The strongest peak of energy loss can lie far higher."], "structure": {"cell": {"a": 10.462, "b": 8.579, "c": 11.261}, "sites": [["Ba", "8f", 0, 0.2166, 0.0599], ["Ba", "8g", 0.1901, 0.5417, 0.25], ["Au", "4c", 0, 0.8833, 0.25], ["N", "4c", 0, 0.3668, 0.25]], "relaxed_in": "r²SCAN", "starting_structure": "a calculated one from the Alexandria database"}, "values": {"unscreened_plasma_energy_of_free_electrons_eV": 1.71, "least_unscreened_plasma_energy_over_polarisations_eV": 1.55, "polarisation_of_plasmon_and_onset": "along c", "lowest_plasmon_eV": 6.11, "interband_onset_eV": null, "reflectance_percent": {"450 nm": 26, "550 nm": 29, "633 nm": 23, "650 nm": 25}, "permittivity_at_633_nm": {"ε1": 1.7, "ε2": 4.0}, "dip_in_reflectance": {"wavelength_nm": 610, "reflectance_percent": 22}, "interband_ε2": {"0.5 eV": 39, "0.75 eV": 23, "1 eV": 14, "1.25 eV": 10, "1.5 eV": 7.0, "2 eV": 4.1, "3 eV": 4.6, "5 eV": 4.3}, "colour_CIELAB": {"L*": 60, "a*": -13, "b*": 0, "C*": 13}, "sunlight_absorbed_by_an_opaque_piece_percent": 60, "daylight_through_a_10_nm_film_percent": 56, "width_of_hyperbolic_range_eV": 0.0, "absorption_of_a_small_sphere_in_water_um2_per_um3": {"400 to 700 nm": 27, "700 to 1350 nm": 17}, "mean_interband_ε2_from_800_to_2500_nm": 17}, "ground_state": {"method": "r²SCAN", "program": "dft", "energy_above_hull_meV_per_atom": 29, "magnetic_order": "none"}, "notes_on_the_results": {"notes": ["The free electrons' plasma energy is 1.71 eV (1.6 along a, 1.5 along b and 2.0 along c). The plasmon is given for light polarised along c, where the crystal conducts best. That polarisation's ε₁ first rises through zero at 0.31 eV, but with an ε₂ of 52 that is too damped to count as a plasmon. The lowest zero that is sharp, or has little loss, is the plasmon at 6.11 eV. By axis, the lowest plasmons are: 6.12 eV (a zero at 0.17 eV is too damped) along a, 6.33 eV (a zero at 0.12 eV is too damped) along b and 6.11 eV (a zero at 0.31 eV is too damped) along c.", "Up to 8 eV, the mean ε₂ of the transitions between bands has local peaks of 7.7 at 2.4 eV and 4.5 at 4.8 eV. For light polarised along c, the ε₂ of the transitions between bands is already over 1 at 0.3 eV, the lowest energy that is looked at, so no onset is given. A clear window, in which it stays under 1 just above the plasmon, is looked for only where the plasmon lies under 5 eV.", "Between 0.5 and 5 eV, a small sphere of it in water absorbs with its most prominent peak at 1.73 eV, where its cross-section for each volume is 28 μm² per μm³ and ε is −2.3 + 5.3i for the polarisation that absorbs most. By 5 eV that cross-section has risen further, to 74. The sphere's plasmon needs ε₁ near −3.5 and a small ε₂.", "From 4.73 eV to 5.31 eV, ε₁ is negative for one polarisation and positive for another, and that is the widest of several such stretches. But to count as hyperbolic it has to be larger in size than ε₂ in both, and no such range is 0.05 eV wide. Within that stretch it comes nearest at 5.08 eV, where ε is −0.84 + 3.4i along a, −0.66 + 4.9i along b and 1.0 + 4.2i along c."]}, "run_times": {"this_property": ["r²SCAN single point with independent-particle optics (12 atoms, 144 k-points, 72-point k-mesh for the optics, 236 bands, k·p interpolation between the k-points): 3.0 min on 4 vCPUs (AMD EPYC)."]}}